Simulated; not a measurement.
{"formula": "Ti2FeCo3", "space_group": "P-3m1", "property": "plasma frequency and Fermi velocity", "method": {"name": "r²SCAN", "program": "The DFT code and BoltzTraP2 26.3.1", "known_error": "In our tests on 28 metals, its plasma frequencies missed the measured ones by 13% in the median and were mostly too high, most of all in the magnets Fe and FeSn, at 1.7 and 2.6 times the measured."}, "notes": ["BoltzTraP2 interpolated the bands from 306 irreducible k-points. The sums over the Fermi surface are at 300 K, without spin–orbit coupling. The plasma frequency is Drude's, unscreened. All electrons are taken to have one mean free path λ, which isn't calculated. Correlations that make electrons heavier are left out.", "These are the figures of the magnetic order that is given, and can change much with that order.", "The remaining notes are on the crystal's structure and ground state.", "r²SCAN puts the magnetic metals Cr, Fe and Co too low in energy beside many of their compounds, so one that has been made can seem unstable, most of all where that element is among its competing phases.", "r²SCAN can give a metal moments that are too large, or that the real one lacks, and can choose the wrong order."], "values": {"plasma_frequency_eV": 3.59, "rms_fermi_velocity_1e5_m_per_s": 3.65, "resistivity_times_mean_free_path_1e-16_ohm_m2": 14.9, "lowest_plasma_frequency_eV": 3.24, "highest_plasma_frequency_eV": 4.22, "resistivity_times_mean_free_path_along_best_axis_1e-16_ohm_m2": 11.7, "resistivity_times_mean_free_path_along_worst_axis_1e-16_ohm_m2": 17.3, "spin_polarisation_of_current_percent": 45}, "structure": {"cell": {"a": 4.156, "c": 5.078}, "sites": [["Ti", "2d", "1/3", "2/3", 0.3238], ["Fe", "1a", 0, 0, 0], ["Co", "1b", 0, 0, 0.5], ["Co", "2d", "1/3", "2/3", 0.8323]], "relaxed_in": "r²SCAN", "starting_structure": "a calculated one from the Alexandria database"}, "ground_state": {"method": "r²SCAN", "program": "dft", "energy_above_hull_meV_per_atom": 20, "magnetic_order": "ferromagnetic"}, "notes_on_the_results": {"notes": ["The plasma frequency is 3.24 eV in the ab plane and 4.22 along c, with a root mean square of 3.59.", "The resistivity times λ is 17.3 × 10⁻¹⁶ Ω m² in the ab plane and 11.7 along c, with a harmonic mean of 14.9.", "The mean plasma frequency is 3.06 eV for the majority spin and 1.89 eV for the minority spin, which add in squares. In these sums the two spins have 0.37 and 0.10 states per eV and atom, with root-mean-square velocities of 3.49 and 4.20 × 10⁵ m/s. With one relaxation time, the current's spin polarisation is 45%, in favour of the majority spin."]}, "run_times": {"this_property": ["r²SCAN single point with band energies, 3 runs (6 atoms, 1,152 k-points, spin-polarised): from 10 s (bands at 306 k-points) to 29 s (bands at 101 k-points) on 16 vCPUs, summing to 54 s.", "BoltzTraP2, band interpolation and Boltzmann transport, 2 runs (6 atoms, 10 bands): 9 s (101 irreducible k-points) and 10 s (306 irreducible k-points) on 4 vCPUs (AMD EPYC).", "Together these used 16 vCPU-minutes."]}}